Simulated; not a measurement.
{"formula": "Li2RhSi2", "space_group": "R-3m", "property": "optical response and colour of a metal", "method": {"name": "r²SCAN", "program": "dft", "known_error": "In our tests on 21 metals, its reflectance near 633 nm missed the measured one by 4 percentage points in the median, but by 19 to 28 in copper, TiN and AuAl₂, and in an earlier test by 38 in VN."}, "notes": ["The spectrum is that of independent particles, without local fields or spin–orbit coupling. The free electrons' damping isn't calculated, but taken as 0.1 eV. The transitions between bands are smeared by 0.1 eV, and their lifetimes, which would smooth peaks and dips, are left out.", "A reflectance is a flat surface's at normal incidence, and the colour is that of its mirror reflection in daylight. They and ε are means over polarisations. The film is free-standing and has that mean ε, and the sunlight is AM1.5G. The sphere is far smaller than the wavelength, and a value for a range is a mean over photon energy.", "The lowest plasmon is taken as the first energy at which ε₁ rises through zero with an ε₂ under 2, or under 5 if that zero is sharp. The strongest peak of energy loss can lie far higher. Over 8 eV ε₁ often grazes zero, so the plasmon can be many eV wide, and another zero could have counted. Its energy hasn't been tested against measurement."], "structure": {"cell": {"a": 4.05, "c": 13.099}, "sites": [["Li", "6c", 0, 0, 0.1979], ["Rh", "3a", 0, 0, 0], ["Si", "6c", 0, 0, 0.3992]], "relaxed_in": "r²SCAN", "starting_structure": "a guess, made by putting other elements into another crystal's structure, and relaxing or resizing it with learned potentials"}, "values": {"unscreened_plasma_energy_of_free_electrons_eV": 6.18, "least_unscreened_plasma_energy_over_polarisations_eV": 5.63, "polarisation_of_plasmon_and_onset": "across c", "lowest_plasmon_eV": 18.9, "interband_onset_eV": null, "reflectance_percent": {"450 nm": 40, "550 nm": 47, "633 nm": 42, "650 nm": 41}, "permittivity_at_633_nm": {"ε1": 5.0, "ε2": 13}, "interband_ε2": {"0.5 eV": 11, "0.75 eV": 6.7, "1 eV": 6.1, "1.25 eV": 4.9, "1.5 eV": 6.0, "2 eV": 13, "3 eV": 12, "5 eV": 9.3}, "colour_CIELAB": {"L*": 73, "a*": -4, "b*": 5, "C*": 7}, "sunlight_absorbed_by_an_opaque_piece_percent": 45, "daylight_through_a_10_nm_film_percent": 32, "width_of_hyperbolic_range_eV": 0.0, "absorption_of_a_small_sphere_in_water_um2_per_um3": {"400 to 700 nm": 16, "700 to 1350 nm": 12}, "mean_interband_ε2_from_800_to_2500_nm": 6.5}, "ground_state": {"method": "r²SCAN", "program": "dft", "energy_above_hull_meV_per_atom": 18, "magnetic_order": "none"}, "notes_on_the_results": {"notes": ["The free electrons' plasma energy is 6.18 eV (6.4 across c and 5.6 along c). The plasmon is given for light polarised across c, where the crystal conducts best. That polarisation's ε₁ first rises through zero at 1.49 eV, but with an ε₂ of 8.3 that is too damped to count as a plasmon. The lowest zero that is sharp, or has little loss, is the plasmon at 18.90 eV.", "Up to 8 eV, the mean ε₂ of the transitions between bands has local peaks of 15 at 2.2 eV, 12 at 3.2 eV and 11 at 5.6 eV. For light polarised across c, the ε₂ of the transitions between bands is already over 1 at 0.3 eV, the lowest energy that is looked at, so no onset is given. A clear window, in which it stays under 1 just above the plasmon, is looked for only where the plasmon lies under 5 eV.", "At 633 nm, by axis, ε is 4.3 + 16i across c and 6.6 + 8.1i along c. Depending on the polarisation, it reflects 46% across c and 32% along c, a contrast of 14 points.", "Between 0.5 and 5 eV, a small sphere of it in water absorbs with its most prominent peak at 1.41 eV, where its cross-section for each volume is 24 μm² per μm³ and ε is −3.5 + 4.8i for the polarisation that absorbs most. By 5 eV that cross-section has risen further, to 41. The sphere's plasmon needs ε₁ near −3.5 and a small ε₂.", "From 2.20 eV to 2.56 eV, ε₁ is negative for one polarisation and positive for another, and that is the widest of several such stretches. But to count as hyperbolic it has to be larger in size than ε₂ in both, and no such range is 0.05 eV wide. Within that stretch it comes nearest at 2.32 eV, where ε is −1.7 + 15i across c and 6.4 + 9.8i along c."]}, "run_times": {"this_property": ["r²SCAN single point with independent-particle optics (5 atoms, 11×11×11 k-mesh, 42 bands, k·p interpolation between the k-points): 19 s on 4 vCPUs (Intel Xeon)."]}}